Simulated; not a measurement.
{"formula": "BiPaSe4", "space_group": "P2/m", "property": "refractive index and optical absorption", "method": {"name": "r²SCAN+rVV10 by independent particles, moved to HSE06's gap, without excitons, local fields, phonons or spin–orbit coupling", "program": "dft", "known_error": "In our tests on 54 crystals with direct gaps over 1.2 eV, it missed the refractive index measured below the gap by 3% on average, while Abbe numbers were about a quarter too high, and absorption near the edge was often only half the measured."}, "notes": ["Local fields would lower the index and the absorption most for light polarised perpendicular to its layers. In our tests on four layered semiconductors, that index less the one within the layers was 0.2 to 0.6 too high, so a large birefringence may be half the real one, and a small one many times too small or of the wrong sign. If p, d or f levels of Bi and Pa form a band edge, spin–orbit coupling mixes them, which can brighten a weak or forbidden transition, though not one that parity forbids, and can shrink the spread between polarisations. r²SCAN+rVV10 misplaces the f levels of Pa, so the transitions from or to them are unreliable.", "The onsets share the error of HSE06's gap. In our three tests on gaps that end in an empty f level, HSE06 without spin–orbit coupling lay 0 to 1.1 eV above the measured optical gap.", "Coordinates of k are in the reciprocal axes of the conventional cell.", "The remaining notes are on the crystal's structure and ground state.", "Few compounds of Pa have been made, so a missing competing phase is likelier than usual.", "Without spin–orbit coupling, the gap in r²SCAN+rVV10 of a compound of Pb, Bi or Po can be far wider than the real one, as it is in PbTe and Bi₂Te₃.", "With spin–orbit coupling a gap in r²SCAN+rVV10 is usually too narrow, so it needn't be nearer the real one than the gap without."], "caution": "Some of these results are doubtful; see the notes after them.", "structure": {"cell": {"a": 6.153, "b": 4.171, "c": 7.151, "beta": 89.79}, "sites": [["Bi", "1a", 0, 0, 0], ["Pa", "1f", 0, 0.5, 0.5], ["Se", "2m", 0.2503, 0, 0.6502], ["Se", "2n", 0.2558, 0.5, 0.1852]], "relaxed_in": "r²SCAN+rVV10", "starting_structure": "a calculated one from the Alexandria database"}, "values": {"refractive_index_at_long_wavelengths": 2.96, "electronic_permittivity": 8.77, "refractive_index_at_589_nm": 3.42, "refractive_index_at_589_nm_by_polarisation": {"nearly perpendicular to the bc plane": 2.88, "along b": 3.57, "at 3° from c": 3.75}, "birefringence_at_long_wavelengths": 0.547, "birefringence_at_589_nm": 0.878, "abbe_number": null, "onset_of_direct_absorption_at_1_per_μm_eV": 2.39, "onset_above_band_gap_eV": 0.37, "onset_of_direct_absorption_at_10_per_μm_eV": 2.56, "direct_absorption_at_589_nm_per_μm": 0, "efficiency_of_an_ideal_solar_cell_0.5_μm_thick_by_direct_absorption_percent": 12.6}, "ground_state": {"method": "r²SCAN+rVV10", "program": "dft", "energy_above_hull_meV_per_atom": 9, "magnetic_order": "none"}, "notes_on_the_results": {"notes": ["Every transition is moved up by 0.68 eV, which makes the least direct gap 2.22 eV, as in HSE06. The band gap in HSE06 is 2.02 eV, and without phonons nothing is absorbed between the two.", "The transition across r²SCAN+rVV10's least direct gap, at the zone-boundary point k = (0.5, 0.5, 0), is forbidden or nearly so: its Kane energy 2|p|²/m is under 0.01 eV. The first transition at that point whose mean Kane energy is 1 eV or more lies 1.53 eV higher.", "Some polarisation reaches 1 per μm at 2.37 eV, and at 2.49 eV all of them do, a spread of 0.12 eV. The first polarisation lies at 22° from c and the last at 15° from a, 83° apart.", "Up to 9 eV, the mean ε₂, smoothed by 0.1 eV, has peaks of 16 at 4.2 eV and 4.4 at 8.4 eV.", "The mean index rises by 0.7761 from 656 to 486 nm, for an Abbe number of 3.1, which doesn't count, since the crystal absorbs at or near those wavelengths.", "Sunlight (AM1.5G) offers 14.2 mA/cm² above the band gap of 2.02 eV, of which a film 500 nm thick on a mirror, with no reflection at its front, absorbs 8.0 by direct transitions. With only the radiative loss of a perfect absorber with that gap, a film's efficiency would be 12.6%.", "Spin–orbit coupling, which is left out, narrows the least direct gap by 0.26 eV, and may move the onsets by as much. The absorption at 589 nm could then be much stronger."]}, "run_times": {"this_property": ["HSE06 single point with band energies (6 atoms, 96 k-points, bands at 5 k-points): 93 s on 16 vCPUs (AMD EPYC).", "r²SCAN+rVV10 single point with independent-particle optics (6 atoms, 90 k-points, 45-point k-mesh for the optics, 91 bands, k·p interpolation between the k-points): 42 s on 4 vCPUs (Intel Xeon).", "r²SCAN+rVV10 single point with independent-particle optics (6 atoms, 90 k-points, 1 k-point for the optics, 25 empty bands): 26 s on 4 vCPUs (Intel Xeon).", "Together these used 29 vCPU-minutes."]}}